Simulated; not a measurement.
{"formula": "Ba2Cu2SbO6", "space_group": "C2/m", "property": "Mössbauer parameters", "of": {"nucleus": "121Sb"}, "method": {"name": "r²SCAN", "program": "dft", "known_error": "In our tests its isomer shifts missed 16 measured ones by 0.5 mm/s on average, and its quadrupole couplings missed 83 measured ones of various elements, three of them Sb's, by 10% in the median."}, "notes": ["The parameters are for atoms at rest. Velocities are for the γ ray of 37.13 keV. They are calculated without the U, on the structure and in the magnetic order that r²SCAN+U gave. The coupling is eQVzz, for the ground level's tabulated quadrupole moment Q of −543 mb (Stone, IAEA, INDC(NDS)-0833, 2021).", "The hyperfine field rests on the calculated magnetic order, leaves out its orbital and dipolar parts, and isn't given as a value. At Sb in Pd₂MnSb it was 15% too large (Phys. Rev. C 13, OSTI 7362589).", "The isomer shift is against InSb, from the density at the nucleus by a straight line that is fitted to the measured shifts of 16 sites. In our tests that line put InSb itself at +0.47 mm/s, and not at zero. How well it ranks similar crystals hasn't been tested.", "Spin–orbit coupling is left out, which can move the gradients at and beside Sb. In our tests it moved some heavy elements' by next to nothing, and Bi's in Bi₂Se₃ by over half.", "The gradients are those of the magnetic state, whose order, uneven filling of the orbitals or slight distortion can give a site a gradient or an asymmetry that the structure's symmetry forbids.", "The remaining notes are on the crystal's structure and ground state.", "r²SCAN+U can choose the wrong magnetic order, or give one to a crystal that really has none.", "With a U, an order of the d orbitals can distort a crystal far more than it really does."], "caution": "The crystal's structure or ground state is in some doubt; see the notes after the results.", "values": {"sites": {"Sb": {"isomer_shift_mm_per_s": 7.4, "quadrupole_coupling_mm_per_s": 0.93, "Vzz_1e21_V_per_m2": -2.13, "asymmetry": 0.34, "Vzz_axis": "at 78° to its shortest bond (to O)", "contact_hyperfine_field_T": null}}}, "structure": {"cell": {"a": 10.343, "b": 5.808, "c": 6.253, "beta": 120.5}, "sites": [["Ba", "4i", 0.222, 0, 0.6885], ["Cu", "4i", 0.4305, 0, 0.2552], ["Sb", "2a", 0, 0, 0], ["O", "4i", 0.2199, 0, 0.1296], ["O", "8j", 0.0393, 0.2325, 0.2637]], "relaxed_in": "r²SCAN+U (U = 3 eV on Cu)", "starting_structure": "a calculated one from the Alexandria database"}, "ground_state": {"method": "r²SCAN+U", "program": "dft", "energy_above_hull_meV_per_atom": 69, "magnetic_order": "ferromagnetic", "kind_of_order_is_decided_in_this_method": false}, "notes_on_the_results": {"notes": ["At Sb the calculation gives a contact hyperfine field of −13.0 T, counted as positive along the crystal's net spin moment.", "By Löwdin's projections, Sb's valence shell holds 0.99 s and 1.78 p electrons, of which the p orbital along the axis of Vzz holds 0.59 electrons, and the two across it 0.59 each on average. These counts move charge from anions to cations, so they compare only between sites with like neighbours, and to about 0.03 electron. In our tests an imbalance of under 0.2 electron followed the gradient poorly. In a few test crystals an s electron was worth about −19 mm/s of shift, and a p electron +1.", "The remaining notes are on the crystal's structure and ground state.", "The crystal's relaxation moved far from the starting structure.", "The crystal's relaxation began in space group R-3m with 11 atoms in the primitive cell, and didn't keep that symmetry.", "The magnetic order is undecided, since the lowest states are too close to rank with confidence.", "The electrons with a U may settle in several states, and this is the lowest that a search found in this cell.", "The ground state's Fermi level lies about 0.3 eV above a gap of about 0.4 eV, with 1 electron between them for every 11 atoms, and about 0.4 eV below a gap of about 0.8 eV, with 1 hole between them for every 11 atoms.", "The crystal comes out as a metal with its U, which suits insulators: a U favours moments, and an order of charges or orbitals that would open a gap can be missed."]}, "run_times": {"this_property": ["r²SCAN single point (11 atoms, 60 k-points, spin-polarised): 27 s on 4 vCPUs (AMD EPYC).", "r²SCAN single point, 2 runs (11 atoms, 560 k-points, spin-polarised): 34 to 39 s each on 16 vCPUs (AMD EPYC).", "r²SCAN single point with electric field gradients, 2 runs (11 atoms, spin-polarised): 54 s (1,210 k-points) and 58 s (560 k-points) on 16 vCPUs.", "Together these used 51 vCPU-minutes."]}}